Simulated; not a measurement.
{"formula": "YScS3", "space_group": "Pnma", "property": "large polarons", "method": {"name": "r²SCAN, by Fröhlich's model and Feynman's solution of it, from the band masses, the Born charges and the vibrations at Γ", "program": "dft", "known_error": "In our tests on six simple semiconductors and halides, the electrons' coupling lay within 20% of the value that follows from measurements in five (listed by Devreese, arXiv:cond-mat/0004497) and was half of it in CuCl (whose measured phonon we took from memory), and holes, edges of d or f bands and compounds of Pb, Bi or Po weren't tested."}, "notes": ["Masses are in electron masses, at the polar phonons' energy from each band edge, and α is the Fröhlich coupling. The model leaves out short-range forces, which can trap a carrier whatever its α.", "Here k is in the reciprocal vectors of the cell that is given.", "The remaining notes are on the crystal's structure and ground state.", "The gap in r²SCAN is typically 20 to 30% too narrow, by our tests."], "values": {"electron_frohlich_coupling": 1.84, "electron_polaron_binding_meV": 79, "electron_polaron_mass_m_e": 1.8, "hole_frohlich_coupling": 1.36, "hole_polaron_binding_meV": 58, "hole_polaron_mass_m_e": 0.79, "mean_longitudinal_polar_phonon_meV": 42}, "structure": {"cell": {"a": 7.006, "b": 9.522, "c": 6.385}, "sites": [["Y", "4c", 0.0998, 0.25, 0.4601], ["Sc", "4a", 0, 0, 0], ["S", "4c", 0.4518, 0.25, 0.6435], ["S", "8d", 0.1849, 0.5708, 0.6768]], "relaxed_in": "r²SCAN", "starting_structure": "a calculated one from the Materials Project"}, "ground_state": {"method": "r²SCAN", "program": "dft", "energy_above_hull_meV_per_atom": 11, "magnetic_order": "none"}, "notes_on_the_results": {"notes": ["ε∞ is 7.19 and ε₀ is 20.3, and 1/ε∞ − 1/ε₀, as a mean over directions, is 0.0897. The longitudinal polar modes that screen most lie between 25 and 50 meV.", "Electrons, at the zone-boundary point k = (0.5, 0, 0.5): the conductivity mass is 1.2, and α uses ⟨√m⟩² = 1.3, over 2 bands. Summed over the polar modes, α is 1.84, and with a mean phonon of 42 meV the length √(ħ/2mω) is 8.4 Å. The polaron is bound by 79.4 meV, and its mass is 1.8. The bands' mixing, which is left out, would make the polaron heavier. By direction and band, the masses run from about 0.73 to 3.2 or more, so one mass stands for them only roughly. Another valley at Γ, 0.12 eV further from the gap, is left out.", "Holes, at Γ: the conductivity mass is 0.55, and α uses ⟨√m⟩² = 0.71. Summed over the polar modes, α is 1.36, and with a mean phonon of 42 meV the length √(ħ/2mω) is 11.3 Å. The polaron is bound by 58.4 meV, and its mass is 0.79. With the band's anisotropy, the coupling is taken to add to the polaron's mass as α = 1.84 would in a round band. By direction and band, the masses run from about 0.23 to 1.7 or more, so one mass stands for them only roughly."]}, "run_times": {"this_property": ["r²SCAN DFPT Γ-point phonons, permittivity and Born charges with their ground state (20 atoms, 36 k-points, further k-points of its own for the field's response): 54 s on 16 vCPUs (AMD EPYC).", "r²SCAN single point with band energies, 2 runs (20 atoms, 24 k-points, bands at 56 k-points): 9 to 12 s each on 16 vCPUs (AMD EPYC).", "r²SCAN single point with band energies, 3 runs (20 atoms, 24 k-points): from 16 s (bands at 10 k-points) to 19 s (bands at 14 k-points) on 4 vCPUs (AMD EPYC), summing to 53 s.", "Together these used 24 vCPU-minutes."]}}